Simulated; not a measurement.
{"fragment": "SiF2", "formula": "SiF2", "face": "NbSi₂(10-12)", "about": "Part of a network of reactions for the thermal atomic layer deposition of NbSi2 on itself. The slab was cut from the crystal at rev-vdW-DF2's lattice (a = 4.810, c = 6.607 Å), and is 7.6 Å thick, with its lowest 52% of atoms held and Si outermost. In rev-vdW-DF2 it had the lowest surface energy, by only 1 to 3%, of 24 endings of 6 low-index faces that aren't polar, each in its smallest cell, at chemical potentials midway between those of the film's equilibria with its two neighbouring solids. In rev-vdW-DF2's tests of this slab with Cl, CO and an adatom, a finer k-mesh than the energies' moved an energy of adsorption by up to 0.006 eV (0.5%), a wider cell (where the site was the same) by 0.01 eV (1.0%), and more held layers by 0.03 eV (2.5%), where the percentages are of those energies' mean size.", "method": "Plane-wave PAW DFT. rev-vdW-DF2 made the structures and vibrations, from starts that learned potentials proposed, and r²SCAN+rVV10, optB88-vdW and RPBE are single points on those structures. optB88-vdW is close kin to rev-vdW-DF2, so their agreement shows little, and RPBE has no dispersion, so it binds large fragments too weakly. A star marks what is adsorbed. Each fragment is alone in its cell on a clean face, where a film that grows is crowded and rough. Energies are electronic, with no zero-point energy unless they say so. The slab is Nb27Si60, with its lowest 45 atoms held, in a cell of 1.53 nm² by 22.5 Å, with a dipole correction. Its k-mesh is 2×2 shifted for structures and 3×3 shifted for energies, which are extrapolated from a Gaussian smearing of 0.2 eV. Each energy had a search for lower electronic states. rev-vdW-DF2's also tested for a magnet, and the other methods have spin only where it found one. Free molecules and solids were relaxed in rev-vdW-DF2 too, in cells and meshes of their own, and each method has one cutoff for them and the slab. Atoms count as bonded within 1.22 times the sum of their covalent radii plus 0.1 Å, and hollows of different stacking aren't told apart. Wavenumbers are with the slab held still, so by the reduced mass the stretch of a bond to one of its atoms is too low, by up to about half where that atom is much the lighter.", "search": "The learned potential PET-MAD relaxed 48 starts, which were made by docking it at random sites. It then tried 32 changes to the lowest. Another learned potential relaxed 48 more starts. DFT relaxed 5 of the proposed structures.", "known_errors": ["Against 9 binding energies of H, O and small molecules on Ru, Rh and Ir, derived from measurements, the mean absolute error was 0.33 eV (29% of the mean size) in rev-vdW-DF2, 0.49 (43%) in r²SCAN+rVV10, 0.33 (29%) in optB88-vdW and 0.29 (25%) in RPBE. In rev-vdW-DF2, all of them were too strong. RPBE's error is mostly that of NH₃ and two alkanes, which it binds too weakly or not at all. In rev-vdW-DF2, 7 differences between them of over 0.2 eV (0.61 on average) were 25% off, and 100% had the right sign. So rev-vdW-DF2 missed our pass mark (0.2 eV and 25%, with differences under 50% off and 85% right in sign). Trends between faces are barely tested. No measured case had a halogen, a precursor or a large ligand, or was on Mo or a compound.", "A random 75 early fragments were searched again, about three times as hard and from another seed. In rev-vdW-DF2 that found a state over 0.1 eV lower (3% of a mean formation energy) in 6 of them, by at most 0.8 eV. The larger ones among them had had about 50 to 65 starts on PET-MAD, where later ones have 112."], "first_starts_that_became_something_else_on_PET-MAD": {"SiF* + F*": 2}, "adsorption_energy_eV": {"reaction": "SiF2(g) → SiF2*", "rev-vdW-DF2": -1.8, "r²SCAN+rVV10": -2.14, "optB88-vdW": -1.76, "RPBE": -1.38, "range": "0.76 eV, 43% of their mean size (0.38 eV without RPBE)", "signs": "agree"}, "formation_energy_eV": {"reaction": "2 HF(g) + SiH4(g) → SiF2* + 3 H2(g)", "rev-vdW-DF2": -2.9, "r²SCAN+rVV10": -3.0, "optB88-vdW": -2.95, "RPBE": -2.27, "range": "0.73 eV, 26% of their mean size (0.10 eV without RPBE)", "signs": "agree"}, "desorption": {"about": "Whole, by detailed balance with an ideal gas, assuming that every collision sticks with no barrier, on 15 sites a nm². It may react sooner. The adsorbate's atoms vibrate harmonically on a rigid slab, with imaginary modes and those under 50 cm⁻¹ raised to that, which understates the entropy of what is loosely bound.", "°C": [200, 300, 400], "rev-vdW-DF2_zero_point_change_on_adsorbing_eV": 0.05, "free_energy_of_adsorption_at_10_Pa_eV": {"rev-vdW-DF2": [-0.55, -0.3, -0.06], "r²SCAN+rVV10": [-0.89, -0.65, -0.41], "optB88-vdW": [-0.51, -0.26, -0.02], "RPBE": [-0.13, 0.12, 0.36]}, "log10_rate_constant_per_s": {"rev-vdW-DF2": [-1.8, 1.3, 3.4], "r²SCAN+rVV10": [-5.5, -1.7, 0.9], "optB88-vdW": [-1.4, 1.7, 3.8], "RPBE": [2.6, 5.0, 6.6], "range": [8.1, 6.7, 5.7], "range_without_RPBE": [4.1, 3.4, 2.9]}}, "in_rev-vdW-DF2": {"bonded": "Si to 1 Nb and 1 Si", "bonds_to_the_slab_Å": {"Si2–Nb(s)": [2.5], "Si2–Si(s)": [2.68]}, "own_bonds_Å": {"F1–Si2": 1.61, "Si2–F3": 1.61}, "bader_charge_e": -0.16, "bader_charges_e": {"F1": -0.86, "Si2": 1.55, "F3": -0.85}, "work_function_eV": {"clean": 4.98, "with_it": 5.12}, "d_band_centre_of_the_bonded_atoms_when_clean_eV": 0.64, "largest_move_of_a_slab_atom_Å": 0.09, "wavenumbers_cm-1": "29 58 76 154 187 226 360 821 852", "poses_and_their_eV_above_it_on_the_structures_mesh": [["Si to 1 Nb and 1 Si", 0.0], ["Si to 1 Nb and 1 Si", 0.07], ["Si to 1 Nb and 1 Si", 0.11], ["F to 1 Nb; Si to 2 Nb and 2 Si", 0.16]], "structure_Å": "F1 0.00 0.00 2.47; Si2 0.82 -1.12 1.67; F3 1.13 -2.20 2.82; Nb(s) 1.54 -1.17 -0.72; Si(s) -0.83 -2.37 -0.03"}, "run_times": ["a search for a fragment's poses with the learned potential PET-MAD (90 atoms): 177 s on 16 vCPUs (AMD EPYC).", "relaxations with a learned potential, and not DFT (90 atoms): 11 s on one shared H100.", "rev-vdW-DF2 relaxation of a slab, 6 runs (87 to 90 atoms): 33 to 127 s each on 16 vCPUs (AMD EPYC).", "rev-vdW-DF2 single point on a slab, with a search for lower electronic states, 3 runs (87 to 90 atoms): 16 to 177 s each on 16 vCPUs (AMD EPYC).", "r²SCAN+rVV10 single point on a slab, with a search for lower electronic states, 2 runs (87 to 90 atoms): 126 to 138 s each on 16 vCPUs (AMD EPYC).", "optB88-vdW single point on a slab, with a search for lower electronic states, 2 runs (87 to 90 atoms): 31 to 36 s each on 16 vCPUs (AMD EPYC).", "RPBE single point on a slab, with a search for lower electronic states, 2 runs (87 to 90 atoms): 28 to 31 s each on 16 vCPUs (AMD EPYC).", "rev-vdW-DF2 force constants of an adsorbate by finite differences in the DFT code (90 atoms): 176 s on 16 vCPUs (AMD EPYC)."]}